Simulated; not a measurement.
{"series": "Al0.75Sc0.25N with n Y on cation sites, in a cell of 48 formula units, as a film at 0% strain", "what_changes": "the number n", "about": "These values are gathered from the members' own records, and the series may have further members that aren't given here. A pair of members is compared in the methods that have both. The methods disagree on it if two put it in opposite orders, each by more than any stated margin, and it's otherwise too close to tell if one is within that margin. Signs are counted likewise. A percentage is null where the mean size is within the margin. Agreement between methods doesn't show that they're right.", "quantities": [{"quantity": "the wurtzite phase's gap, in eV", "methods_and_checks": ["DFT, from structures that the learned potential PET-MAD proposed. Each semilocal functional has its own relaxations, and any other method is a single point on those of r²SCAN+rVV10. A film is a bulk cell, strained from its own composition's stress-free wurtzite phase. The gap counts a defect's level. The nearest checks against measurements follow. The HSE06 gap, against AlScN, AlBN, AlYN and ZnMgO films: 12% off on 13 values (mark 10%); the changes are 39% off; 7 of 8 go the right way. This missed our marks."], "members": [{"member": "n = 0 (Al36Sc12N48)", "r²SCAN+rVV10": 3.93, "r²SCAN": 3.97, "PBEsol": 3.43, "LDA": 3.4, "HSE06": 4.81}, {"member": "n = 4 (Al32Sc12Y4N48)", "r²SCAN+rVV10": 3.63, "r²SCAN": 3.66, "PBEsol": 3.17, "LDA": 3.13, "HSE06": 4.5}, {"member": "n = 8 (Al28Sc12Y8N48)", "r²SCAN+rVV10": 3.34, "r²SCAN": 3.38, "PBEsol": 2.88, "LDA": 2.84, "HSE06": 4.17}], "agreement": {"margin": 0.03, "all methods": {"on_each_member's_sign": {"agree": 3, "disagree": 0}, "on_each_pair's_order": {"agree": 3, "disagree": 0}}, "r²SCAN against r²SCAN+rVV10": {"on_each_member's_sign": {"agree": 3, "disagree": 0}, "on_each_pair's_order": {"agree": 3, "disagree": 0}, "mean_difference": 0.0367, "mean_absolute_difference_as_percent_of_the_mean_size": 1.0, "mean_absolute_difference_in_changes_between_members_as_percent_of_their_mean_size": 1.7}, "PBEsol against r²SCAN+rVV10": {"on_each_member's_sign": {"agree": 3, "disagree": 0}, "on_each_pair's_order": {"agree": 3, "disagree": 0}, "mean_difference": -0.473, "mean_absolute_difference_as_percent_of_the_mean_size": 13.0, "mean_absolute_difference_in_changes_between_members_as_percent_of_their_mean_size": 6.8}, "LDA against r²SCAN+rVV10": {"on_each_member's_sign": {"agree": 3, "disagree": 0}, "on_each_pair's_order": {"agree": 3, "disagree": 0}, "mean_difference": -0.51, "mean_absolute_difference_as_percent_of_the_mean_size": 14.0, "mean_absolute_difference_in_changes_between_members_as_percent_of_their_mean_size": 5.1}, "HSE06 against r²SCAN+rVV10": {"on_each_member's_sign": {"agree": 3, "disagree": 0}, "on_each_pair's_order": {"agree": 3, "disagree": 0}, "mean_difference": 0.86, "mean_absolute_difference_as_percent_of_the_mean_size": 23.7, "mean_absolute_difference_in_changes_between_members_as_percent_of_their_mean_size": 8.5}}}, {"quantity": "the barrier to uniform reversal by the layered hexagonal structure, in meV per formula unit", "methods_and_checks": ["DFT, from structures that the learned potential PET-MAD proposed. Each semilocal functional has its own relaxations, and any other method is a single point on those of r²SCAN+rVV10. A film is a bulk cell, strained from its own composition's stress-free wurtzite phase. A barrier is its top over the starting state, so it leaves out the larger climb from any lower structure on the way. Barriers have no measured values. The nearest checks against measurements follow, for r²SCAN+rVV10. The steepest slope of a uniform reversal's energy against its polarisation, in stress-free cells, against alloy films' coercive fields: 4.0 times as large on 9 values (mark 50%). This missed our marks. In clamped AlScN it's 6 times. Films switch by nuclei and moving walls. That slope's relative changes, against those of coercive fields: the changes are 39% off; 12 of 14 go the right way. This met our marks."], "members": [{"member": "n = 0 (Al36Sc12N48)", "r²SCAN+rVV10": 282.2, "r²SCAN": 291.5, "PBEsol": 240.2, "LDA": 236.5, "HSE06": 280.0}, {"member": "n = 4 (Al32Sc12Y4N48)", "r²SCAN+rVV10": 275.1, "r²SCAN": 283.7, "PBEsol": 230.3, "LDA": 228.8, "HSE06": 270.7}, {"member": "n = 8 (Al28Sc12Y8N48)", "r²SCAN+rVV10": 236.9, "r²SCAN": 246.4, "PBEsol": 191.7, "LDA": 187.8, "HSE06": 232.6}], "agreement": {"margin": 2.0, "all methods": {"on_each_member's_sign": {"agree": 3, "disagree": 0}, "on_each_pair's_order": {"agree": 3, "disagree": 0}}, "r²SCAN against r²SCAN+rVV10": {"on_each_member's_sign": {"agree": 3, "disagree": 0}, "on_each_pair's_order": {"agree": 3, "disagree": 0}, "mean_difference": 9.13, "mean_absolute_difference_as_percent_of_the_mean_size": 3.5, "mean_absolute_difference_in_changes_between_members_as_percent_of_their_mean_size": 2.0}, "PBEsol against r²SCAN+rVV10": {"on_each_member's_sign": {"agree": 3, "disagree": 0}, "on_each_pair's_order": {"agree": 3, "disagree": 0}, "mean_difference": -44.0, "mean_absolute_difference_as_percent_of_the_mean_size": 16.6, "mean_absolute_difference_in_changes_between_members_as_percent_of_their_mean_size": 7.1}, "LDA against r²SCAN+rVV10": {"on_each_member's_sign": {"agree": 3, "disagree": 0}, "on_each_pair's_order": {"agree": 3, "disagree": 0}, "mean_difference": -47.0, "mean_absolute_difference_as_percent_of_the_mean_size": 17.8, "mean_absolute_difference_in_changes_between_members_as_percent_of_their_mean_size": 7.5}, "HSE06 against r²SCAN+rVV10": {"on_each_member's_sign": {"agree": 3, "disagree": 0}, "on_each_pair's_order": {"agree": 3, "disagree": 0}, "mean_difference": -3.63, "mean_absolute_difference_as_percent_of_the_mean_size": 1.4, "mean_absolute_difference_in_changes_between_members_as_percent_of_their_mean_size": 4.9}}}, {"quantity": "the barrier on the lowest free path found, in meV per formula unit", "methods_and_checks": ["DFT, from structures that the learned potential PET-MAD proposed. Each semilocal functional has its own relaxations, and any other method is a single point on those of r²SCAN+rVV10. A film is a bulk cell, strained from its own composition's stress-free wurtzite phase. A barrier is its top over the starting state, so it leaves out the larger climb from any lower structure on the way. On a free path the rows of atoms needn't reverse in step, so its barrier depends on the cell's size. The main method is r²SCAN+rVV10. The other methods have only the saddle that is highest in the main one. Barriers have no measured values. The nearest checks against measurements follow, for r²SCAN+rVV10. The steepest slope of a uniform reversal's energy against its polarisation, in stress-free cells, against alloy films' coercive fields: 4.0 times as large on 9 values (mark 50%). This missed our marks. In clamped AlScN it's 6 times. Films switch by nuclei and moving walls. That slope's relative changes, against those of coercive fields: the changes are 39% off; 12 of 14 go the right way. This met our marks."], "members": [{"member": "n = 0 (Al36Sc12N48)", "r²SCAN+rVV10": 76.8, "r²SCAN": 74.4, "PBEsol": 73.4, "LDA": 75.9, "HSE06": 73.9}, {"member": "n = 4 (Al32Sc12Y4N48)", "r²SCAN+rVV10": 65.4, "r²SCAN": 62.4, "PBEsol": 62.0, "LDA": 64.8, "HSE06": 61.6}, {"member": "n = 8 (Al28Sc12Y8N48)", "r²SCAN+rVV10": 49.7, "r²SCAN": 47.2, "PBEsol": 47.3, "LDA": 49.5, "HSE06": 45.9}], "agreement": {"margin": 2.0, "all methods": {"on_each_member's_sign": {"agree": 3, "disagree": 0}, "on_each_pair's_order": {"agree": 3, "disagree": 0}}, "r²SCAN against r²SCAN+rVV10": {"on_each_member's_sign": {"agree": 3, "disagree": 0}, "on_each_pair's_order": {"agree": 3, "disagree": 0}, "mean_difference": -2.63, "mean_absolute_difference_as_percent_of_the_mean_size": 4.1, "mean_absolute_difference_in_changes_between_members_as_percent_of_their_mean_size": 2.2}, "PBEsol against r²SCAN+rVV10": {"on_each_member's_sign": {"agree": 3, "disagree": 0}, "on_each_pair's_order": {"agree": 3, "disagree": 0}, "mean_difference": -3.07, "mean_absolute_difference_as_percent_of_the_mean_size": 4.8, "mean_absolute_difference_in_changes_between_members_as_percent_of_their_mean_size": 3.7}, "LDA against r²SCAN+rVV10": {"on_each_member's_sign": {"agree": 3, "disagree": 0}, "on_each_pair's_order": {"agree": 3, "disagree": 0}, "mean_difference": -0.567, "mean_absolute_difference_as_percent_of_the_mean_size": 0.9, "mean_absolute_difference_in_changes_between_members_as_percent_of_their_mean_size": 2.6}, "HSE06 against r²SCAN+rVV10": {"on_each_member's_sign": {"agree": 3, "disagree": 0}, "on_each_pair's_order": {"agree": 3, "disagree": 0}, "mean_difference": -3.5, "mean_absolute_difference_as_percent_of_the_mean_size": 5.5, "mean_absolute_difference_in_changes_between_members_as_percent_of_their_mean_size": 3.3}}}, {"quantity": "the polarisation that reverses by the layered hexagonal structure, in μC/cm²", "methods_and_checks": ["DFT, from structures that the learned potential PET-MAD proposed. Each semilocal functional has its own relaxations, and any other method is a single point on those of r²SCAN+rVV10. A film is a bulk cell, strained from its own composition's stress-free wurtzite phase. The nearest checks against measurements follow, for r²SCAN+rVV10. The polarisation, against the remanent one of AlScN, AlBN, AlYN, AlGdN, GaScN and ZnMgO films: 7% off on 15 values (mark 10%); the changes are 37% off; 6 of 6 go the right way. This met our marks."], "members": [{"member": "n = 0 (Al36Sc12N48)", "r²SCAN+rVV10": 116.9, "r²SCAN": 117.2, "PBEsol": 115.6, "LDA": 116.6}, {"member": "n = 4 (Al32Sc12Y4N48)", "r²SCAN+rVV10": 108.8, "r²SCAN": 109.3, "PBEsol": 107.0, "LDA": 107.7}, {"member": "n = 8 (Al28Sc12Y8N48)", "r²SCAN+rVV10": 100.0, "r²SCAN": 100.8, "PBEsol": 97.6, "LDA": 97.6}], "agreement": {"margin": 0.3, "all methods": {"on_each_member's_sign": {"agree": 3, "disagree": 0}, "on_each_pair's_order": {"agree": 3, "disagree": 0}}, "r²SCAN against r²SCAN+rVV10": {"on_each_member's_sign": {"agree": 3, "disagree": 0}, "on_each_pair's_order": {"agree": 3, "disagree": 0}, "mean_difference": 0.533, "mean_absolute_difference_as_percent_of_the_mean_size": 0.5, "mean_absolute_difference_in_changes_between_members_as_percent_of_their_mean_size": 3.0}, "PBEsol against r²SCAN+rVV10": {"on_each_member's_sign": {"agree": 3, "disagree": 0}, "on_each_pair's_order": {"agree": 3, "disagree": 0}, "mean_difference": -1.83, "mean_absolute_difference_as_percent_of_the_mean_size": 1.7, "mean_absolute_difference_in_changes_between_members_as_percent_of_their_mean_size": 6.5}, "LDA against r²SCAN+rVV10": {"on_each_member's_sign": {"agree": 3, "disagree": 0}, "on_each_pair's_order": {"agree": 3, "disagree": 0}, "mean_difference": -1.27, "mean_absolute_difference_as_percent_of_the_mean_size": 1.2, "mean_absolute_difference_in_changes_between_members_as_percent_of_their_mean_size": 12.4}}}]}